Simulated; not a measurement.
{"formula": "Ca3Al2P4", "space_group": "C2/c", "property": "effective masses", "method": {"name": "r²SCAN without spin–orbit coupling or phonons, as the bare bands' conductivity masses, averaged over each edge's carriers at 300 K", "program": "The DFT code and BoltzTraP2 26.3.1", "known_error": "In our tests against HSE06 with spin–orbit coupling, r²SCAN's mean masses were 8% off for the electrons of 12 semiconductors and 13% off for the holes of nine, which were mostly too light."}, "notes": ["A carrier's mass is the harmonic mean over directions.", "The distance to the next band is the least at one k-point, among the states within 0.1 eV of the edge.", "The remaining notes are on the crystal's structure and ground state.", "The gap in r²SCAN is typically 20 to 30% too narrow, by our tests."], "values": {"electron_mass_mₑ": 0.86, "electron_masses_by_direction_mₑ": {"at 4° from c": 0.55, "along b": 0.98, "at 4° from the normal to the bc plane": 1.5}, "electron_density_of_states_mass_mₑ": 1.0, "effective_density_of_conduction_states_at_300_K_per_cm3": 2.6e+19, "conduction_bottom_at": "Γ", "distance_to_the_next_conduction_band_eV": 0.14, "hole_mass_mₑ": 0.44, "hole_masses_by_direction_mₑ": {"along c": 0.22, "along b": 0.71, "along a": 1.1}, "hole_density_of_states_mass_mₑ": 0.52, "effective_density_of_valence_states_at_300_K_per_cm3": 9.3e+18, "valence_top_at": "Γ", "distance_to_the_next_valence_band_eV": 0.37}, "structure": {"cell": {"a": 12.635, "b": 9.821, "c": 6.46, "beta": 90.41}, "sites": [["Ca", "4e", 0, 0.0986, 0.25], ["Ca", "8f", 0.1206, 0.3709, 0.972], ["Al", "8f", 0.2036, 0.124, 0.5891], ["P", "8f", 0.1137, 0.3282, 0.4763], ["P", "8f", 0.1558, 0.0859, 0.936]], "relaxed_in": "r²SCAN", "starting_structure": "a calculated one from the Materials Project"}, "ground_state": {"method": "r²SCAN", "program": "dft", "energy_above_hull_meV_per_atom": 0, "magnetic_order": "none"}, "run_times": {"this_property": ["r²SCAN single point with band energies, 6 runs (18 atoms, 24 k-points): from 5 s (bands at 44 k-points) to 39 s (bands at 320 k-points) on 16 vCPUs (AMD EPYC), summing to 2.3 min.", "BoltzTraP2, band interpolation and Boltzmann transport (18 atoms, 6 bands, 625 irreducible k-points): 16 s on 4 vCPUs (Intel Xeon).", "Together these used 38 vCPU-minutes."]}}